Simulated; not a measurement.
{"material": "amorphous SiO₂/largely crystalline HfO₂ with an oxide layer of 75% Rb and 25% Mg", "family": "dipole layers between amorphous silica and largely crystalline hafnia", "design": {"dopant": "Rb", "codopant": "Mg", "share": 25}, "added_cations_1e14_per_cm2": {"Mg": 1.81, "Rb": 5.44}, "method": "Learned potentials made this structure. NEP89 quenched the two films, and PET-MAD relaxed them, and then, with every mass set to 25 u, melted the middle of the stack at 5000 K, held it at 3200 K for 4.5 ps, cooled it to 1400 K in 9 ps and then to 100 K, and relaxed it. r²SCAN at 500 eV (PAW, Γ point, dipole correction) then relaxed it for up to 12 steps, towards 0.12 eV/Å. Atoms tagged 0 stayed where the potentials put them, and those tagged 2 moved as one body. The undoped stacks' and crystalline oxides' values were calculated beforehand in the DFT code, with the same PAW files. A threshold shift is the vacuum step of a blank, which is the same stack with a layer of HfO₂, less this stack's.", "check_against_measurements": "This method missed its check: for six elements, differences between mean shifts were 0.32 V off, where 0.25 was allowed and predicting no change gives 0.44. That supports a large change's direction, and not its size. The other quantities are unchecked. No measured shift was compared for Rb.", "limits": "There is no silicon channel, gate metal or fixed charge, and the layer was put at the interface by hand. The potentials have no explicit long-range electrostatics. PET-MAD's energies favour large dipoles more than r²SCAN's do, so it probably exaggerates differences between layers. The slab's free faces can set its gap. The melt's height is fixed by an assumed volume for each oxide, which the added thickness mostly repeats.", "note": "This is one small glass. Its step scatters from glass to glass by 0.6 to 1.2 V, depending on the layer, so only the mean of many is a prediction. A state's shares are as the DFT code divides it among the atoms, and another division would give other shares.", "zero_of_the_shifts": "The blank only adds HfO₂ to HfO₂, which should shift nothing, yet its vacuum step lies 0.26 ± 0.05 V from that of the stack with no layer, for an unknown cause. So the zero of these shifts is unsure by about that much, and those from the blank were mostly more negative than the measured ones.", "threshold_shift_of_all_cells_V": {"mean": -1.719, "standard_error": 0.12, "cells": 122, "mean_from_the_stack_with_no_layer": -1.463}, "r2SCAN": {"vacuum_step_hafnia_less_silica_eV": 1.352, "slab_gap_eV": 2.964, "highest_filled_state_shares": {"O": 0.95, "Si": 0.01, "Hf": 0.02, "Rb": 0.01, "Mg": 0.0}, "lowest_empty_state_shares": {"O": 0.62, "Si": 0.31, "Hf": 0.0, "Rb": 0.06, "Mg": 0.0}, "threshold_shift_V": -3.129, "largest_force_left_eV_per_angstrom": 0.414, "dopants": {"Mg": {"effective_coordination_number": 3.99, "oxygen_bond_angstrom": 1.991, "share_of_its_oxygens_on_Si": 0.12, "share_of_its_oxygens_on_Hf": 1.0}, "Rb": {"effective_coordination_number": 5.65, "oxygen_bond_angstrom": 2.931, "share_of_its_oxygens_on_Si": 0.73, "share_of_its_oxygens_on_Hf": 0.47}}, "Si_O_Si_bridges": 43, "oxygens_on_one_Si": 10, "O_O_bonds": 0}, "structure_from_the_learned_potentials": {"cell_angstrom": [10.5, 10.5, 29.0], "elements": "O O Si O Si Si Si O O O O Si O O O O O O O Si O Si O Si O Si Si O O Si O Si O O O O O Si O O Si O Si Si O O Si O O O O Si Si O O O Si O Si O O O O O O O O Si O Si Si O O O O O Hf O O Hf Hf Hf O O Hf O O O O O Hf O O Hf Hf Hf Hf O O O O O Hf O Hf O O O Hf O O O O O O O Hf Hf Hf Hf Hf O Hf Hf O O O O O O Hf O O Hf O O O Hf O O Hf O O O Rb Mg Rb O Rb Rb Mg O O Rb O O Rb", "tags": "1010111001001001011010101001001001000011101110100000010011100111011000101121211111112112222112121211112112212112222211111121211111112111122111111111111111111", "positions_angstrom": [[2.758, 1.707, 9.962], [4.858, 1.587, 7.575], [4.984, 6.865, 9.488], [4.294, 5.002, 6.653], [10.322, 2.12, 12.99], [1.572, 2.82, 10.595], [2.454, 5.916, 14.489], [9.667, 4.363, 6.058], [8.791, 8.791, 8.201], [4.567, 3.823, 12.144], [9.619, 6.216, 7.721], [8.195, 3.984, 6.679], [1.109, 2.027, 11.945], [8.882, 0.385, 5.107], [7.023, 5.058, 6.322], [0.137, 3.105, 9.762], [2.601, 3.229, 5.842], [0.141, 1.433, 14.402], [8.1, 2.424, 10.447], [2.325, 1.642, 5.943], [2.962, 4.627, 15.316], [7.65, 1.052, 5.952], [4.606, 9.802, 14.371], [9.894, 7.629, 8.458], [7.159, 9.695, 15.065], [5.708, 5.776, 6.91], [1.197, 8.036, 6.182], [9.818, 6.158, 12.621], [0.794, 8.129, 7.779], [0.125, 5.529, 6.627], [5.737, 8.155, 10.169], [8.999, 10.402, 8.207], [2.305, 1.253, 7.546], [4.206, 6.049, 10.64], [0.942, 1.291, 5.2], [7.701, 0.554, 7.504], [5.988, 5.991, 8.498], [3.509, 1.893, 8.452], [7.314, 10.225, 10.989], [8.009, 7.512, 11.196], [3.525, 4.884, 11.689], [0.524, 9.231, 5.329], [6.858, 8.648, 11.276], [5.92, 8.902, 14.37], [9.504, 2.527, 17.997], [8.339, 3.732, 8.275], [9.815, 5.023, 14.191], [3.242, 3.494, 8.462], [4.696, 9.592, 7.019], [5.389, 7.23, 6.249], [7.774, 2.646, 5.9], [4.857, 0.524, 6.317], [4.173, 8.086, 6.926], [8.838, 5.043, 10.454], [3.883, 7.493, 8.42], [3.593, 0.827, 5.334], [9.038, 3.599, 9.745], [6.191, 8.604, 12.717], [9.285, 6.461, 11.168], [1.544, 5.079, 7.287], [6.196, 0.616, 5.419], [9.208, 1.08, 12.308], [2.213, 4.255, 10.906], [10.208, 7.306, 10.033], [0.556, 6.672, 5.561], [9.427, 0.338, 9.7], [2.91, 5.844, 12.9], [10.387, 0.167, 5.686], [2.803, 8.039, 6.066], [2.924, 4.26, 7.057], [8.461, 0.897, 10.906], [10.269, 0.291, 7.297], [5.137, 2.583, 20.683], [8.626, 0.89, 20.991], [6.231, 4.372, 22.07], [2.242, 9.326, 17.33], [1.956, 6.118, 23.047], [5.181, 6.132, 20.634], [7.799, 9.467, 19.304], [1.637, 6.005, 19.357], [6.918, 6.049, 16.272], [9.466, 2.058, 16.009], [3.26, 0.826, 19.281], [8.653, 7.948, 21.105], [9.641, 0.869, 22.824], [7.391, 3.041, 19.417], [10.206, 6.005, 18.251], [6.229, 0.871, 22.077], [8.427, 2.619, 23.171], [3.286, 7.87, 23.008], [7.119, 6.124, 21.451], [5.944, 7.396, 15.007], [7.959, 7.687, 17.264], [1.956, 9.615, 23.05], [4.204, 7.869, 21.118], [7.119, 2.62, 21.452], [1.918, 2.61, 19.221], [8.425, 6.114, 23.167], [2.322, 6.044, 17.462], [7.625, 2.347, 15.64], [5.003, 6.291, 17.37], [3.265, 7.863, 19.218], [9.643, 4.37, 22.812], [0.685, 0.974, 19.441], [9.047, 4.389, 19.081], [3.282, 0.867, 22.998], [0.204, 2.611, 22.108], [2.897, 7.326, 15.149], [7.119, 9.621, 21.455], [8.684, 4.278, 21.112], [2.702, 6.096, 21.184], [8.424, 9.615, 23.177], [0.204, 6.117, 22.111], [0.203, 9.615, 22.12], [6.228, 7.871, 22.078], [0.916, 4.364, 23.884], [4.248, 4.373, 21.169], [4.196, 0.858, 21.2], [7.172, 9.593, 17.088], [3.929, 4.473, 17.144], [6.726, 2.92, 17.373], [2.02, 3.193, 17.33], [9.641, 7.87, 22.82], [9.175, 7.696, 19.102], [3.284, 4.371, 22.996], [5.144, 9.317, 17.299], [2.678, 9.6, 21.176], [0.729, 7.713, 19.876], [6.765, 0.917, 17.948], [7.862, 4.662, 17.432], [3.671, 7.851, 17.114], [5.188, 9.638, 20.57], [0.916, 0.87, 23.893], [9.206, 0.616, 18.932], [10.224, 9.402, 18.555], [0.788, 5.836, 14.606], [0.65, 4.165, 19.672], [1.955, 2.616, 23.045], [0.915, 7.864, 23.892], [7.911, 6.106, 19.612], [1.688, 9.519, 19.229], [5.759, 4.344, 16.04], [10.099, 3.952, 15.535], [2.705, 2.619, 21.188], [10.431, 8.448, 15.678], [4.826, 0.631, 18.164], [1.628, 9.727, 9.824], [4.728, 2.573, 17.498], [6.555, 5.459, 12.85], [5.894, 1.816, 13.6], [1.01, 4.764, 16.566], [8.432, 5.703, 14.783], [9.011, 0.214, 16.849], [3.17, 8.553, 12.651], [9.778, 3.657, 13.096], [3.357, 4.371, 19.265], [2.767, 1.09, 15.544]]}, "structure_after_r2SCAN": {"cell_angstrom": [10.5, 10.5, 29.0], "elements": "O O Si O Si Si Si O O O O Si O O O O O O O Si O Si O Si O Si Si O O Si O Si O O O O O Si O O Si O Si Si O O Si O O O O Si Si O O O Si O Si O O O O O O O O Si O Si Si O O O O O Hf O O Hf Hf Hf O O Hf O O O O O Hf O O Hf Hf Hf Hf O O O O O Hf O Hf O O O Hf O O O O O O O Hf Hf Hf Hf Hf O Hf Hf O O O O O O Hf O O Hf O O O Hf O O Hf O O O Rb Mg Rb O Rb Rb Mg O O Rb O O Rb", "tags": "1010111001001001011010101001001001000011101110100000010011100111011000101121211111112112222112121211112112212112222211111121211111112111122111111111111111111", "positions_angstrom": [[2.807, 1.605, 9.925], [4.858, 1.587, 7.575], [4.957, 6.822, 9.499], [4.294, 5.002, 6.653], [10.448, 1.751, 12.961], [1.585, 2.658, 10.555], [2.718, 5.311, 14.499], [9.667, 4.363, 6.058], [8.791, 8.791, 8.201], [4.806, 3.616, 11.829], [9.619, 6.216, 7.721], [8.195, 3.984, 6.679], [1.132, 1.714, 11.811], [8.882, 0.385, 5.107], [7.023, 5.058, 6.322], [0.175, 2.99, 9.702], [2.601, 3.229, 5.842], [0.367, 0.921, 14.263], [8.151, 2.383, 10.469], [2.325, 1.642, 5.943], [3.416, 4.017, 15.136], [7.65, 1.052, 5.952], [4.907, 9.223, 14.617], [9.894, 7.629, 8.458], [7.543, 9.018, 15.152], [5.708, 5.776, 6.91], [1.197, 8.036, 6.182], [10.044, 6.506, 12.527], [0.794, 8.129, 7.779], [0.125, 5.529, 6.627], [5.65, 8.102, 10.247], [8.999, 10.402, 8.207], [2.305, 1.253, 7.546], [4.155, 5.927, 10.563], [0.942, 1.291, 5.2], [7.701, 0.554, 7.504], [5.988, 5.991, 8.498], [3.509, 1.893, 8.452], [7.284, 10.135, 10.977], [8.024, 7.417, 10.893], [3.662, 4.648, 11.586], [0.524, 9.231, 5.329], [6.9, 8.516, 11.261], [6.236, 8.345, 14.471], [9.988, 1.803, 17.967], [8.339, 3.732, 8.275], [10.123, 4.281, 14.571], [3.242, 3.494, 8.462], [4.696, 9.592, 7.019], [5.389, 7.23, 6.249], [7.774, 2.646, 5.9], [4.857, 0.524, 6.317], [4.173, 8.086, 6.926], [9.034, 4.992, 10.479], [3.883, 7.493, 8.42], [3.593, 0.827, 5.334], [9.094, 3.554, 9.742], [6.437, 8.302, 12.765], [9.421, 6.514, 11.112], [1.544, 5.079, 7.287], [6.196, 0.616, 5.419], [9.193, 0.897, 12.308], [2.26, 4.046, 10.933], [10.323, 7.339, 9.97], [0.556, 6.672, 5.561], [9.416, 0.305, 9.702], [3.103, 5.453, 12.902], [10.387, 0.167, 5.686], [2.803, 8.039, 6.066], [2.924, 4.26, 7.057], [8.426, 0.819, 10.907], [10.269, 0.291, 7.297], [5.608, 1.872, 20.632], [9.099, 0.181, 20.958], [6.694, 3.652, 22.031], [2.709, 8.728, 17.33], [2.419, 5.398, 23.008], [5.652, 5.414, 20.581], [8.249, 8.807, 19.276], [2.118, 5.337, 19.38], [7.197, 5.404, 16.354], [9.769, 1.263, 16.023], [3.713, 0.124, 19.244], [9.105, 7.244, 21.057], [10.104, 0.149, 22.786], [7.86, 2.255, 19.36], [10.6, 5.284, 18.177], [6.692, 0.151, 22.038], [8.89, 1.899, 23.132], [3.748, 7.15, 22.969], [7.582, 5.404, 21.413], [6.258, 6.767, 14.946], [8.338, 6.98, 17.281], [2.419, 8.895, 23.011], [4.68, 7.15, 21.099], [7.582, 1.9, 21.413], [2.402, 1.934, 19.192], [8.888, 5.393, 23.128], [2.715, 5.328, 17.437], [7.968, 1.674, 15.651], [5.354, 5.599, 17.33], [3.651, 7.123, 19.184], [10.106, 3.65, 22.773], [1.168, 0.288, 19.467], [9.437, 3.667, 19.046], [3.744, 0.147, 22.959], [0.667, 1.891, 22.069], [3.121, 6.715, 15.184], [7.582, 8.901, 21.416], [9.132, 3.547, 21.063], [3.186, 5.369, 21.15], [8.887, 8.895, 23.138], [0.666, 5.397, 22.072], [0.666, 8.895, 22.081], [6.691, 7.151, 22.04], [1.379, 3.644, 23.845], [4.72, 3.651, 21.141], [4.67, 0.138, 21.15], [7.527, 8.899, 17.202], [4.251, 3.777, 17.035], [7.015, 2.212, 17.36], [2.413, 2.535, 17.271], [10.104, 7.15, 22.781], [9.626, 6.994, 19.053], [3.746, 3.651, 22.957], [5.556, 8.504, 17.335], [3.148, 8.877, 21.136], [1.141, 6.991, 19.849], [6.983, 0.229, 17.865], [8.152, 3.97, 17.451], [4.01, 7.171, 17.077], [5.649, 8.901, 20.548], [1.379, 0.15, 23.855], [9.725, -0.057, 18.963], [10.688, 8.716, 18.542], [1.053, 5.136, 14.638], [1.105, 3.48, 19.585], [2.418, 1.896, 23.006], [1.378, 7.144, 23.853], [8.37, 5.398, 19.581], [2.136, 8.825, 19.233], [6.113, 3.668, 15.984], [10.432, 3.228, 15.762], [3.175, 1.925, 21.143], [10.373, 7.725, 15.252], [5.064, -0.118, 17.909], [1.627, 9.568, 10.12], [5.01, 1.836, 17.267], [6.967, 5.109, 12.761], [5.763, 1.797, 13.87], [1.227, 4.104, 16.879], [8.786, 5.106, 14.867], [9.385, -0.491, 16.885], [3.376, 8.127, 12.824], [10.032, 3.313, 13.204], [3.832, 3.639, 19.197], [2.889, 0.388, 15.546]]}, "run_times": ["melt and quench of 2 cells with the learned potential PET-MAD, 64 runs (157 atoms): 2,213 to 6,063 s each on 4 vCPUs (AMD EPYC, Intel Xeon).", "r²SCAN relaxation, 122 runs (157 atoms): 121 to 1,077 s each on 16 vCPUs (AMD EPYC, Intel Xeon).", "HSE06 single point, 4 runs (157 atoms): 434 to 821 s each on 16 vCPUs (AMD EPYC, Intel Xeon)."]}